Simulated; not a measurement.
{"formula": "Cs2AsOF5", "space_group": "I4mm", "property": "phonon spectrum", "method": {"name": "harmonic phonons by finite displacements in r²SCAN", "program": "The DFT code for the forces and phonopy 4.13 for the interpolation, with our own scripts for the force constants and sums", "known_error": "In our tests of r²SCAN on insulators without moments, the highest optical frequency at Γ, without any longitudinal shift, was typically 1.3% from the measured one (91 crystals) and the entropy at 298 K 1.2% (62), with nine in ten within about 6 and 4%, but one soft polar mode was 30% too low."}, "notes": ["The force constants are from frozen waves at 4 distinct wavevectors, on a superlattice that is at least 12 Å across.", "The LO–TO splitting is from Born charges and ε∞ found by perturbation theory with r²SCAN.", "The optical frequencies at Γ are without the shift of the longitudinal modes.", "The sums over the modes are given whether or not the crystal survives to each temperature, and leave out anharmonicity and thermal expansion.", "An instability between the calculated wavevectors could be missed, as could a weak one to a uniform strain.", "The Debye temperature is that of a Debye spectrum with the same mean frequency, and can lie far from the usual one, which rests on the sound waves.", "The dispersion's lines are in the reciprocal axes of the conventional cell, and run from Γ up to the wave that doubles the primitive cell. A point with * is interpolated, which is least sure for the lowest branches, and can make a real mode imaginary. At ζ = 0 the longitudinal modes have their shift for that direction.", "Wavevectors q are in the reciprocal axes of the conventional cell.", "The remaining notes are on the crystal's structure and ground state.", "The gap of a halide in r²SCAN is typically 25 to 35% too narrow, by our tests."], "structure": {"cell": {"a": 6.247, "c": 9.434}, "sites": [["Cs", "4b", 0, 0.5, 0], ["As", "2a", 0, 0, 0.2358], ["O", "2a", 0, 0, 0.0601], ["F", "2a", 0, 0, 0.4285], ["F", "8c", 0.2031, 0.2031, 0.2582]], "relaxed_in": "r²SCAN", "starting_structure": "a calculated one from the Alexandria database"}, "values": {"has_imaginary_modes": false, "highest_frequency_cm-1": 887, "optical_frequencies_at_gamma_cm-1": [60, 65, 65, 71, 82, 82, 86, 89, 89, 226, 226, 257, 316, 377, 385, 385, 393, 393, 458, 470, 552, 552, 580, 870], "highest_longitudinal_frequency_at_gamma_cm-1": 887, "frequencies_at_zone_boundary_cm-1": {"q = (1/2, 0, 1/2)": [29, 29, 56, 58, 62, 73, 74, 81, 81, 83, 91, 98, 227, 230, 258, 318, 381, 385, 391, 393, 412, 460, 475, 547, 569, 589, 874], "q = (1/2, 1/2, 0)": [41, 48, 48, 51, 51, 77, 79, 80, 82, 84, 95, 99, 229, 230, 259, 315, 379, 385, 392, 399, 417, 456, 486, 554, 571, 580, 869], "q = (0, 0, 1)": [43, 43, 46, 46, 51, 73, 77, 82, 82, 86, 93, 93, 228, 228, 259, 324, 385, 385, 395, 395, 403, 469, 471, 552, 552, 589, 883]}, "dispersion_cm-1": {"(ζ, 0, 0)": {"ζ = 0": [0, 0, 0, 60, 65, 65, 71, 82, 86, 86, 89, 117, 226, 226, 257, 316, 377, 385, 385, 393, 419, 458, 470, 552, 580, 593, 870], "ζ = 1/2*": [28, 35, 56, 56, 57, 67, 72, 79, 83, 86, 91, 99, 227, 230, 258, 318, 379, 385, 392, 394, 414, 460, 475, 547, 579, 582, 872], "ζ = 1": [43, 43, 46, 46, 51, 73, 77, 82, 82, 86, 93, 93, 228, 228, 259, 324, 385, 385, 395, 395, 403, 469, 471, 552, 552, 589, 883]}, "(ζ, ζ, 0)": {"ζ = 0": [0, 0, 0, 60, 65, 65, 71, 82, 86, 86, 89, 117, 226, 226, 257, 316, 377, 385, 385, 393, 419, 458, 470, 552, 580, 593, 870], "ζ = 1/4*": [21, 23, 49, 57, 59, 64, 73, 81, 81, 90, 91, 107, 228, 228, 258, 316, 377, 385, 389, 395, 419, 457, 478, 553, 580, 581, 869], "ζ = 1/2": [41, 48, 48, 51, 51, 77, 79, 80, 82, 84, 95, 99, 229, 230, 259, 315, 379, 385, 392, 399, 417, 456, 486, 554, 571, 580, 869]}, "(0, 0, ζ)": {"ζ = 0": [0, 0, 0, 60, 65, 65, 71, 82, 82, 89, 89, 116, 226, 226, 257, 316, 385, 385, 393, 393, 402, 458, 470, 552, 552, 593, 887], "ζ = 1/2*": [27, 27, 51, 56, 59, 59, 72, 81, 81, 93, 93, 107, 227, 227, 258, 320, 385, 385, 394, 394, 403, 465, 470, 552, 552, 592, 885], "ζ = 1": [43, 43, 46, 46, 51, 73, 77, 82, 82, 86, 93, 93, 228, 228, 259, 324, 385, 385, 395, 395, 403, 469, 471, 552, 552, 589, 883]}}, "density_of_states": {"bin_width_cm-1": 50, "percent_of_modes": [9, 34, 1, 0, 7, 4, 4, 14, 5, 7, 1, 10, 0, 0, 0, 0, 0, 4]}, "mean_frequency_cm-1": 271, "mean_frequency_by_element_cm-1": {"Cs": 60, "As": 322, "O": 445, "F": 311}, "debye_temperature_of_the_mean_frequency_K": 521, "widest_gap_cm-1": 276, "branch_groups": [{"branches": 12, "range_cm-1": [0, 117], "kinetic_energy_percent": {"Cs": 50, "F": 34, "As": 11}}, {"branches": 2, "range_cm-1": [226, 230], "kinetic_energy_percent": {"F": 83, "O": 15}}, {"branches": 1, "range_cm-1": [257, 259], "kinetic_energy_percent": {"F": 100}}, {"branches": 1, "range_cm-1": [315, 324], "kinetic_energy_percent": {"F": 100}}, {"branches": 5, "range_cm-1": [377, 419], "kinetic_energy_percent": {"F": 59, "O": 24, "As": 17}}, {"branches": 2, "range_cm-1": [456, 486], "kinetic_energy_percent": {"F": 99}}, {"branches": 3, "range_cm-1": [547, 593], "kinetic_energy_percent": {"F": 76, "As": 23}}, {"branches": 1, "range_cm-1": [869, 887], "kinetic_energy_percent": {"O": 82, "As": 18}}], "zero_point_energy_meV_per_atom": 50.5, "vibrational_free_energy_meV_per_atom": {"50 K": 49, "100 K": 44, "200 K": 25, "298 K": -3, "600 K": -127, "1000 K": -349}, "vibrational_entropy_J_per_K_mol_atoms": {"50 K": 6.1, "100 K": 13.1, "200 K": 23.4, "298 K": 31.1, "600 K": 46.8, "1000 K": 59.1}, "isochoric_heat_capacity_J_per_K_mol_atoms": {"50 K": 8.2, "100 K": 12.2, "200 K": 17.8, "298 K": 20.7, "600 K": 23.6, "1000 K": 24.4}, "isochoric_specific_heat_at_298_K_J_per_g_K": 0.412, "mean_on_site_force_constant_N_per_m": {"Cs": 32, "As": 723, "O": 266, "F": 143}, "rms_displacement_along_one_axis_at_298_K_Å": {"Cs": 0.163, "As": 0.145, "O": 0.17, "F": 0.181}, "rms_displacement_along_one_axis_at_0_K_Å": {"Cs": 0.05, "As": 0.045, "O": 0.07, "F": 0.073}, "rms_displacement_by_axis_at_298_K_Å": {"Cs": {"c": 0.17, "perpendicular to c": 0.16}, "As": {"c": 0.148, "perpendicular to c": 0.144}, "O": {"c": 0.15, "perpendicular to c": 0.179}, "F": {"c": 0.184, "perpendicular to c": 0.179}}}, "ground_state": {"method": "r²SCAN", "program": "dft", "energy_above_hull_meV_per_atom": 0, "magnetic_order": "none"}, "notes_on_the_results": {"notes": ["The zone's boundary is listed only where a wave doubles the cell. The softest mode there has 58% of its kinetic energy on Cs, 20% on F and 18% on As."]}, "run_times": {"this_property": ["r²SCAN single point, 44 runs: from 18 s (9 atoms, 4×4×4 k-mesh) to 48 s (18 atoms, 32 k-points) on 4 vCPUs (Intel Xeon), summing to 25 min.", "r²SCAN DFPT permittivity and Born charges with their ground state (9 atoms, 75 k-points, further k-points of its own for the field's response): 24 s on 4 vCPUs (Intel Xeon).", "phonopy, phonon spectrum and thermal properties from given force constants (9 atoms): 3 s on 4 vCPUs (AMD EPYC).", "phonopy, phonon density of states from given force constants (9 atoms): 2 s on 4 vCPUs (AMD EPYC).", "phonopy, phonon dispersion from given force constants (9 atoms): 1 s on 4 vCPUs (AMD EPYC).", "Together these used 1.7 vCPU-hours."]}}